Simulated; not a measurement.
{"formula": "RhSn4S8", "space_group": "R-3m", "property": "magnetic ground state among collinear orders", "method": {"name": "r²SCAN", "program": "dft", "known_error": "On metals with no moment on V to Ni or in an f shell in our tests, it told rightly whether a magnet has a net moment or is an antiferromagnet in 4 of 7, gave moments to 7 of 18 that have no magnetic order, and made weak magnets' moments several times too large. Its competing phases and elements may have used any of our builds. Put on one zero, their energies agreed within 0.13 meV per atom in nine of ten, but about one magnetic run in fifty ended in another state."}, "notes": ["The moments are spins alone, and a site's is that within a sphere whose radius is about 0.4 of its atom's shortest bond.", "A label such as Sn1 counts that element's sites, in the structure's order.", "The values with spin–orbit coupling rest on a further run, with no atom moved and the spins started along c. All the others leave it out.", "The polarisation is averaged over about 0.1 eV."], "caution": "Some of these results are doubtful; see the notes after them.", "structure": {"cell": {"a": 7.471, "c": 17.937}, "sites": [["Rh", "3a", 0, 0, 0], ["Sn", "3b", 0, 0, 0.5], ["Sn", "9d", 0.5, 0, 0.5], ["S", "6c", 0, 0, 0.2488], ["S", "18h", 0.152, 0.848, 0.0805]], "relaxed_in": "r²SCAN", "starting_structure": "a calculated one from the Alexandria database"}, "values": {"magnetic_order": "ferromagnetic", "kind_of_order_is_decided_in_this_method": true, "net_moment_μB_per_formula_unit": 0.64, "magnetisation_T": 0.026, "site_moments_μB": {"Rh": 0.35, "Sn1": 0.05}, "spin_polarisation_at_fermi_level_percent": 11, "with_spin_orbit": {"sizes_of_spin_moments_μB": {"Rh": 0.0}, "net_spin_moment_μB_per_formula_unit": 0.0}, "without_it_on_the_same_k_points": {"sizes_of_spin_moments_μB": {"Rh": 0.33}, "net_spin_moment_μB_per_formula_unit": 0.59}, "list_of_orders": [{"order": "parallel spins", "energy_meV_per_magnetic_atom": 0}, {"order": "no moments", "energy_meV_per_magnetic_atom": 8.5}]}, "ground_state": {"method": "r²SCAN", "program": "dft", "energy_above_hull_meV_per_atom": 56}, "notes_on_the_results": {"notes": ["By their coarse meshes of k-points, the list's energies can be several meV off.", "DFT often gives a metal weak moments that the real one lacks, so this one's may not be real.", "This is the lowest state found from seven collinear starts. The list's distances and energies, per Rh, are from rougher runs with fewer k-points, on the structure relaxed from parallel spins. With the full k-points, and relaxed only where that promised a gain, the best other state lies 11.4 meV per Rh higher.", "It isn't a half-metal: the minority spin has a gap of 0.57 eV, but the Fermi level lies 0.26 eV above it.", "Its states at the Fermi level have no value with spin–orbit coupling, since the ground state and the further runs with it and without it don't all have the same net moment, which may or may not be the coupling's doing.", "The moments vanish in a run with spin–orbit coupling, so the magnetic order that is given may exist only without it."]}}